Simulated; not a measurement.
{"formula": "NiPt3", "space_group": "R-3m", "property": "band gap", "method": {"name": "HSE06, without phonons or spin–orbit coupling", "program": "dft", "known_error": "In our tests HSE06 closed several narrow gaps, of up to 0.3 eV, and an optical one of 0.75 eV. A zero can also be false where the real crystal has a lower symmetry."}, "notes": ["The remaining notes are on the crystal's structure and ground state.", "r²SCAN can give a metal moments that are too large, or that the real one lacks, and can choose the wrong order."], "caution": "The crystal's structure or ground state is in some doubt; see the notes after the results.", "structure": {"cell": {"a": 2.737, "c": 26.672}, "sites": [["Ni", "3a", 0, 0, 0], ["Pt", "3b", 0, 0, 0.5], ["Pt", "6c", 0, 0, 0.2565]], "relaxed_in": "r²SCAN", "starting_structure": "a calculated one from the Alexandria database"}, "values": {"band_gap_eV": 0.0}, "ground_state": {"method": "r²SCAN", "program": "dft", "energy_above_hull_meV_per_atom": 3, "band_gap_eV": 0.0, "band_gap_with_spin_orbit_eV": 0.0, "magnetic_order": "ferromagnetic", "kind_of_order_is_decided_in_this_method": false}, "notes_on_the_results": {"notes": ["Neither spin has a gap at the Fermi level in HSE06.", "The remaining notes are on the crystal's structure and ground state.", "The magnetic order is undecided, since the lowest states are too close to rank with confidence."]}, "run_times": {"this_property": ["HSE06 single point with band energies (4 atoms, 256 k-points, bands at 9 k-points, spin-polarised): 3.0 min on 16 vCPUs (AMD EPYC).", "HSE06 single point (4 atoms, 256 k-points, spin-polarised): 43 s on 16 vCPUs (AMD EPYC).", "Together these used 59 vCPU-minutes."]}}